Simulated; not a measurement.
{"formula": "TiNbCP", "space_group": "P6_3mc", "property": "electric field gradients and quadrupole couplings", "method": {"name": "r²SCAN", "program": "dft", "known_error": "In our tests on 74 crystals, 83 quadrupole couplings of various elements lay typically 10% from the measured ones, and within 25% four times in five, though small ones can be far off."}, "notes": ["The gradients are for atoms at rest. Vzz is the tensor's principal value of largest size. A coupling is the size of eQVzz/h, for the isotope's tabulated quadrupole moment Q (Stone, IAEA, INDC(NDS)-0833, 2021)."], "caution": "Some of these results are doubtful; see the notes after them.", "structure": {"cell": {"a": 3.242, "c": 11.496}, "sites": [["Ti", "2b", "1/3", "2/3", 0], ["Nb", "2b", "1/3", "2/3", 0.2976], ["C", "2a", 0, 0, 0.4043], ["P", "2b", "1/3", "2/3", 0.6476]], "relaxed_in": "r²SCAN", "starting_structure": "a calculated one from the Open Quantum Materials Database"}, "values": {"sites": {"Ti": {"Vzz_1e21_V_per_m2": 0.17, "asymmetry": 0.0, "isotope": "49Ti", "quadrupole_coupling_size_MHz": 1.01, "highest_NQR_line_MHz": 0.217}, "Nb": {"Vzz_1e21_V_per_m2": -2.11, "asymmetry": 0.0, "Vzz_axis": "along c", "isotope": "93Nb", "quadrupole_coupling_size_MHz": 16.3, "highest_NQR_line_MHz": 2.72}, "C": {"Vzz_1e21_V_per_m2": 0.32, "asymmetry": 0.0}, "P": {"Vzz_1e21_V_per_m2": -2.05, "asymmetry": 0.0}}}, "ground_state": {"method": "r²SCAN", "program": "dft", "energy_above_hull_meV_per_atom": 0, "magnetic_order": "none"}, "notes_on_the_results": {"notes": ["By Löwdin's projections, Nb's d orbitals hold 4.15 electrons, and dxy + dx²−y² − (dxz + dyz)/2 − dz² is −0.05, with z along the axis of Vzz. These counts move charge from anions to cations, so they compare only between sites with like neighbours, and to about 0.03 electron. A positive imbalance makes Vzz more positive, but uneven p orbitals, which aren't counted, often outweigh it.", "At Ti, C and P, a coarser mesh of k-points may change the gradient by up to a quarter, or by 0.04 × 10²¹ V/m² where it is small."]}, "run_times": {"this_property": ["r²SCAN single point with electric field gradients (8 atoms, 4,375 k-points): 13 s on 16 vCPUs (AMD EPYC).", "r²SCAN single point with electric field gradients (8 atoms, 2,400 k-points): 26 s on 4 vCPUs (AMD EPYC).", "r²SCAN single point (8 atoms, 1,125 k-points): 18 s on 4 vCPUs (AMD EPYC).", "Together these used 6.4 vCPU-minutes."]}}